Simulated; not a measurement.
{"formula": "HfZr2TaN", "space_group": "P4/mmm", "property": "relaxed structure and formation energy", "method": {"name": "r²SCAN", "program": "dft", "known_error": "On compounds other than oxides and halides in our tests, it missed measured formation enthalpies by 0.06 eV per atom and volumes by 1.6% on average. Its competing phases and elements may have used any of our builds. Put on one zero, their energies agreed within 0.13 meV per atom in nine of ten, but about one magnetic run in fifty ended in another state."}, "notes": ["A learned potential took the relaxation's first steps, and DFT finished it. No distortion of lower symmetry was looked for, except any that an order of spins or orbitals brings, so the crystal may be unstable against one.", "The values with spin–orbit coupling rest on a further run, with no atom moved. All the others leave it out.", "The hull is built from a list of measured and predicted phases of these elements, in the same method. Most of those were relaxed by a learned potential and then loosely by DFT, which in a few left the potential's cell as it was.", "In our tests the cohesive energies of 22 transition metals missed by 0.4 eV per atom on average, and a compound carries its elements' errors in proportion.", "The states at the Fermi level are averaged over about 0.1 eV.", "The formation energy is relative to hcp Hf, ω-Zr (lower in r²SCAN than its usual form), bcc Ta and N₂ molecules.", "Our list of phases has no other structure of this formula, so none was compared."], "values": {"formation_energy_eV_per_atom": -0.742, "energy_above_hull_meV_per_atom": 96, "cohesive_energy_eV_per_atom": 6.84, "band_gap_eV": 0.0, "states_at_fermi_level_per_eV_per_atom": 0.56, "unenhanced_sommerfeld_coefficient_mJ_per_K2_per_mol_of_atoms": 1.32, "density_g_per_cm3": 10.29, "volume_Å3_per_atom": 17.93, "magnetic_order": "none", "formation_energy_with_spin_orbit_eV_per_atom": -0.744, "band_gap_with_spin_orbit_eV": 0.0, "states_at_fermi_level_with_spin_orbit_per_eV_per_atom": 0.57, "dimensions_of_bonding": 3, "is_polar": false, "nearest_neighbours_Å": {"Hf–N": 2.2, "Zr–N": 2.26, "Zr–Ta": 3.15}, "neighbours": {"Hf": "2 N at 2.20 Å (180° apart), 8 Zr at 3.15 Å and 4 Ta at 3.19 Å", "Zr": "2 N at 2.26 Å (180° apart), 4 Hf at 3.15 Å, 4 Ta at 3.15 Å and 4 Zr at 3.19 Å", "Ta": "8 Zr at 3.15 Å and 4 Hf at 3.19 Å [cuboctahedron]", "N": "2 Hf at 2.20 Å and 4 Zr at 2.26 Å [NHf₂Zr₄ octahedron]"}, "lowest_mixture_of_other_formulas": [{"formula": "Zr2N", "space_group": "P4_2/mnm", "share_of_atoms": 0.45, "formation_energy_eV_per_atom": -1.38, "structure_is_from": "the Materials Project"}, {"formula": "Hf3N", "space_group": "P6_322", "share_of_atoms": 0.2, "formation_energy_eV_per_atom": -1.051, "structure_is_from": "Alexandria"}, {"formula": "Ta", "space_group": "P-42_1m", "share_of_atoms": 0.2, "formation_energy_eV_per_atom": -0.01, "lies_below_the_elements_reference": true, "structure_is_from": "the Materials Project"}, {"formula": "HfZr2", "space_group": "P6/mmm", "share_of_atoms": 0.15, "formation_energy_eV_per_atom": -0.03, "structure_is_from": "OQMD"}], "energy_above_that_mixture_meV_per_atom": 96}, "structure": {"cell": {"a": 4.517, "c": 4.396}, "sites": [["Hf", "1a", 0, 0, 0], ["Zr", "2e", 0, 0.5, 0.5], ["Ta", "1c", 0.5, 0.5, 0], ["N", "1b", 0, 0, 0.5]], "relaxed_in": "r²SCAN", "before_relaxation": {"source": "a calculated one from the Alexandria database", "space_group": "P4/mmm", "cell": {"a": 4.541, "c": 4.39}, "sites": [["Hf", "1a", 0, 0, 0], ["Zr", "2e", 0, 0.5, 0.5], ["Ta", "1c", 0.5, 0.5, 0], ["N", "1b", 0, 0, 0.5]]}}, "notes_on_the_results": {"notes": ["No lower state came from starting with parallel or opposed spins."]}, "run_times": {"relaxation_and_ground_state": ["The learned potential PET-MAD, first guess at the structure, which DFT may not use (5 atoms): 13 s on 4 vCPUs (AMD EPYC).", "r²SCAN single point, 13 runs: from 7 s (5 atoms, 392 k-points, light settings) to 28 s (10 atoms, 180 k-points, spin-polarised, light settings) on 4 vCPUs (Intel Xeon), summing to 3.3 min.", "r²SCAN relaxation, 2 runs (5 atoms): 20 s (384 k-points, 5 steps) and 24 s (972 k-points, 4 steps) on 4 vCPUs (Intel Xeon).", "r²SCAN single point with band energies (5 atoms, 490 k-points, bands at 224 k-points): 16 s on 4 vCPUs (Intel Xeon).", "r²SCAN single point with density of states (5 atoms, 250 k-points, 2,000-point k-mesh for the density of states): 14 s on 4 vCPUs (Intel Xeon).", "r²SCAN+SOC single point with density of states (5 atoms, 250 k-points, 2,000-point k-mesh for the density of states): 15 s on 16 vCPUs (Intel Xeon).", "Together these used 23 vCPU-minutes."]}}